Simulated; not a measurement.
{"formula": "BaCaTa2O7", "space_group": "Immm", "property": "electric field gradients and quadrupole couplings", "method": {"name": "r²SCAN", "program": "dft", "known_error": "In our tests on 74 crystals, 83 quadrupole couplings of various elements lay typically 10% from the measured ones, and within 25% four times in five, though small ones can be far off."}, "notes": ["The gradients are for atoms at rest. Vzz is the tensor's principal value of largest size. A coupling is the size of eQVzz/h, for the isotope's tabulated quadrupole moment Q (Stone, IAEA, INDC(NDS)-0833, 2021). A site's number counts its element's sites in the structure's order.", "Spin–orbit coupling is left out, which can move the gradients at and beside Ta. In our tests it moved some heavy elements' by next to nothing, and Bi's in Bi₂Se₃ by over half.", "The remaining notes are on the crystal's structure and ground state.", "The gap in r²SCAN is typically 20 to 30% too narrow, by our tests."], "caution": "Some of these results are doubtful; see the notes after them.", "values": {"sites": {"Ba": {"Vzz_1e21_V_per_m2": -14.0, "asymmetry": 0.4, "isotope": "137Ba", "quadrupole_coupling_size_MHz": 80.1, "highest_NQR_line_MHz": 41.1}, "Ca1": {"Vzz_1e21_V_per_m2": 2.8, "asymmetry": 0.49, "isotope": "43Ca", "quadrupole_coupling_size_MHz": 2.77, "highest_NQR_line_MHz": 0.578}, "Ca2": {"Vzz_1e21_V_per_m2": 4.82, "asymmetry": 0.37, "isotope": "43Ca", "quadrupole_coupling_size_MHz": 4.75, "highest_NQR_line_MHz": 1.0}, "Ta": {"Vzz_1e21_V_per_m2": -18.7, "asymmetry": 0.36, "isotope": "181Ta", "quadrupole_coupling_size_MHz": 1433, "highest_NQR_line_MHz": 303}, "O1": {"Vzz_1e21_V_per_m2": 1.83, "asymmetry": 0.68, "Vzz_axis": "along c", "isotope": "17O", "quadrupole_coupling_size_MHz": 1.14, "highest_NQR_line_MHz": 0.317}, "O2": {"Vzz_1e21_V_per_m2": -1.71, "asymmetry": 0.51, "Vzz_axis": "along c", "isotope": "17O", "quadrupole_coupling_size_MHz": 1.06, "highest_NQR_line_MHz": 0.303}, "O3": {"Vzz_1e21_V_per_m2": 2.53, "asymmetry": 0.67, "Vzz_axis": "along b", "isotope": "17O", "quadrupole_coupling_size_MHz": 1.56, "highest_NQR_line_MHz": 0.437}, "O4": {"Vzz_1e21_V_per_m2": 2.66, "asymmetry": 0.9, "Vzz_axis": "along a (towards a neighbouring Ta)", "isotope": "17O", "quadrupole_coupling_size_MHz": 1.65, "highest_NQR_line_MHz": 0.443}, "O5": {"Vzz_1e21_V_per_m2": -2.14, "asymmetry": 0.4, "Vzz_axis": "towards a neighbouring Ta", "isotope": "17O", "quadrupole_coupling_size_MHz": 1.33, "highest_NQR_line_MHz": 0.386}}}, "structure": {"cell": {"a": 3.967, "b": 7.741, "c": 20.136}, "sites": [["Ba", "4i", 0, 0, 0.2404], ["Ca", "2a", 0, 0, 0], ["Ca", "2d", 0.5, 0, 0.5], ["Ta", "8l", 0, 0.2514, 0.3998], ["O", "4h", 0, 0.1864, 0.5], ["O", "4i", 0, 0, 0.3824], ["O", "4j", 0.5, 0, 0.0709], ["O", "8l", 0, 0.2441, 0.087], ["O", "8l", 0, 0.3029, 0.3094]], "relaxed_in": "r²SCAN", "starting_structure": "a guess, made by putting other elements into another crystal's structure, and relaxing or resizing it with learned potentials"}, "ground_state": {"method": "r²SCAN", "program": "dft", "energy_above_hull_meV_per_atom": 0, "magnetic_order": "none"}, "notes_on_the_results": {"notes": ["By Löwdin's projections, O3's p orbital along the axis of Vzz holds 1.62 electrons, and the two across it 1.70 each on average; O4's p orbital along the axis of Vzz holds 1.61 electrons, and the two across it 1.70 each on average; O5's p orbital along the axis of Vzz holds 1.66 electrons, and the two across it 1.63 each on average. These counts move charge from anions to cations, so they compare only between sites with like neighbours, and to about 0.03 electron. In our tests an imbalance of under 0.2 electron followed the gradient poorly.", "Where the asymmetry is near 1, Vzz's sign and axis say little."]}, "run_times": {"this_property": ["r²SCAN single point with electric field gradients (22 atoms, 120 k-points): 19 s on 4 vCPUs (AMD EPYC).", "r²SCAN single point (22 atoms, 120 k-points): 38 s on 4 vCPUs (AMD EPYC).", "Together these used 3.8 vCPU-minutes."]}}